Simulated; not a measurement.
{"formula": "Am2TaVO6", "space_group": "P2_1/c", "property": "electric field gradients and quadrupole couplings", "method": {"name": "r²SCAN+U (U = 1 eV on V)", "program": "dft", "known_error": "In our tests on 74 crystals, none a known magnet or with a U, 83 quadrupole couplings lay typically 10% from the measured ones, but small ones can be far off, and in four salts with nearly degenerate d orbitals Fe's Mössbauer splittings were mostly 1.6 to 3 times too large."}, "notes": ["The gradients are for atoms at rest. Vzz is the tensor's principal value of largest size. A coupling is the size of eQVzz/h, for the isotope's tabulated quadrupole moment Q (Stone, IAEA, INDC(NDS)-0833, 2021). A site's number counts its element's sites in the structure's order.", "Spin–orbit coupling is left out, which can move the gradients at and beside Am and Ta. In our tests it moved some heavy elements' by next to nothing, and Bi's in Bi₂Se₃ by over half.", "The gradients are those of the magnetic state, whose order, uneven filling of the orbitals or slight distortion can give a site a gradient or an asymmetry that the structure's symmetry forbids. Where it makes a site's atoms differ, the largest is given. An NQR line leaves out the hyperfine field of that order, which would split it.", "The remaining notes are on the crystal's structure and ground state.", "Nearly all the compounds of Am from which the hull is built are copies of like elements' compounds, so a missing competing phase is likelier than usual.", "A partly filled 5f shell has several states in r²SCAN, and a calculation can end in one that is up to 0.1 eV per atom above the lowest, with another gap and another ranking of the magnetic orders. An order of the 5f electrons can distort a crystal far more here than it really does: in our tests it strained a cubic one by 3.5%. In our tests against measurement, r²SCAN bound trivalent americium too weakly, by about 0.8 eV for each Am atom, and tetravalent by 0.4. So it can make americium divalent where it really isn't.", "The ground state's moments on americium are the spins alone, without the orbital moments that spin–orbit coupling brings. In trivalent americium, the usual kind, the orbital moment cancels the spin, so americium may really have no moment.", "r²SCAN puts the filled 5f levels of americium too high and the empty ones too low, which can close a gap, and then makes its magnetic order unreliable.", "r²SCAN+U can choose the wrong magnetic order, or give one to a crystal that really has none."], "caution": "Some of these results are doubtful; see the notes after them.", "structure": {"cell": {"a": 5.578, "b": 5.714, "c": 9.699, "beta": 124.8}, "sites": [["Am", "4e", 0.2601, 0.0476, 0.7513], ["Ta", "2a", 0, 0, 0], ["V", "2d", 0.5, 0, 0.5], ["O", "4e", 0.1586, 0.0244, 0.2427], ["O", "4e", 0.2384, 0.7125, 0.0451], ["O", "4e", 0.3307, 0.1951, 0.0402]], "relaxed_in": "r²SCAN+U (U = 1 eV on V)", "starting_structure": "a guess, made by putting other elements into another crystal's structure, with its cell estimated from like compounds, by learned potentials and a fit to DFT's volumes"}, "values": {"sites": {"Am": {"Vzz_1e21_V_per_m2": null}, "Ta": {"Vzz_1e21_V_per_m2": -3.4, "asymmetry": 0.52, "isotope": "181Ta", "quadrupole_coupling_size_MHz": 261, "highest_NQR_line_MHz": 54.3}, "V": {"Vzz_1e21_V_per_m2": 0.45, "asymmetry": 0.94, "Vzz_axis": "at 81° to its shortest bond (to O)", "isotope": "51V", "quadrupole_coupling_size_MHz": 0.567, "highest_NQR_line_MHz": 0.11}, "O1": {"Vzz_1e21_V_per_m2": -1.08, "asymmetry": 0.5, "isotope": "17O", "quadrupole_coupling_size_MHz": 0.666, "highest_NQR_line_MHz": 0.191}, "O2": {"Vzz_1e21_V_per_m2": -1.72, "asymmetry": 0.31, "isotope": "17O", "quadrupole_coupling_size_MHz": 1.07, "highest_NQR_line_MHz": 0.314}, "O3": {"Vzz_1e21_V_per_m2": -1.71, "asymmetry": 0.41, "isotope": "17O", "quadrupole_coupling_size_MHz": 1.06, "highest_NQR_line_MHz": 0.307}}}, "ground_state": {"method": "r²SCAN+U", "program": "dft", "energy_above_hull_meV_per_atom": 0, "magnetic_order": "ferrimagnetic"}, "notes_on_the_results": {"notes": ["In 10²¹ V/m², Vzz comes out as −25.4 (asymmetry 0.18) at Am. That isn't given as a value, since the f shell may be partly filled, and this calculation can't be relied on for which of its orbitals are filled.", "By Löwdin's projections, V's d orbitals hold 3.55 electrons, and dxy + dx²−y² − (dxz + dyz)/2 − dz² is +0.01, with z along the axis of Vzz. These counts move charge from anions to cations, so they compare only between sites with like neighbours, and to about 0.03 electron. A positive imbalance makes Vzz more positive, but uneven p orbitals, which aren't counted, often outweigh it.", "At Ta, O1, O2 and O3, a coarser mesh of k-points may change the gradient by up to a quarter, or by 0.04 × 10²¹ V/m² where it is small.", "Where the asymmetry is near 1, Vzz's sign and axis say little.", "The remaining notes are on the crystal's structure and ground state.", "The crystal's relaxation began in space group I4/m with 10 atoms in the primitive cell, and didn't keep that symmetry.", "The lowest calculated mixture of competing phases rests on the fitted energy of V, with which that metal's compounds are usually off by 0.1 eV for each of its atoms, and seldom by over 0.3. Alloys and other metal-rich compounds of V are left out in r²SCAN+U, and one of them might lower the mixture.", "Against the structure on which the magnetic orders were first compared, the lowest one's relaxation strains the crystal by up to 1.6% and shifts atoms by up to 0.52 Å.", "The electrons with a U may settle in several states, and this is the lowest that a search found in this cell.", "The crystal comes out as a metal with its U, which suits insulators: a U favours moments, and an order of charges or orbitals that would open a gap can be missed."]}, "run_times": {"this_property": ["r²SCAN+U single point with electric field gradients, 2 runs (20 atoms, spin-polarised): 51 s (350 k-points) and 4.3 min (720 k-points) on 16 vCPUs.", "r²SCAN+U single point (20 atoms, 500 k-points, spin-polarised): 3.3 min on 16 vCPUs (Intel Xeon).", "Together these used 2.3 vCPU-hours."]}}